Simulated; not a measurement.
{"material": "amorphous SiO₂/largely crystalline HfO₂ with an oxide layer of 50% La and 50% Pa", "family": "dipole layers between amorphous silica and largely crystalline hafnia", "design": {"dopant": "La", "codopant": "Pa", "share": 50}, "added_cations_1e14_per_cm2": {"La": 3.63, "Pa": 3.63}, "method": "Learned potentials made this structure. NEP89 quenched the two films, and PET-MAD relaxed them, and then, with every mass set to 25 u, melted the middle of the stack at 5000 K, held it at 3200 K for 4.5 ps, cooled it to 1400 K in 9 ps and then to 100 K, and relaxed it. r²SCAN at 500 eV (PAW, Γ point, dipole correction) then relaxed it for up to 12 steps, towards 0.12 eV/Å. Atoms tagged 0 stayed where the potentials put them, and those tagged 2 moved as one body. The undoped stacks' and crystalline oxides' values were calculated beforehand in the DFT code, with the same PAW files. A threshold shift is the vacuum step of a blank, which is the same stack with a layer of HfO₂, less this stack's.", "check_against_measurements": "This method missed its check: for six elements, differences between mean shifts were 0.32 V off, where 0.25 was allowed and predicting no change gives 0.44. That supports a large change's direction, and not its size. The other quantities are unchecked. No measured shift was compared for Pa.", "limits": "There is no silicon channel, gate metal or fixed charge, and the layer was put at the interface by hand. The potentials have no explicit long-range electrostatics. PET-MAD's energies favour large dipoles more than r²SCAN's do, so it probably exaggerates differences between layers. The slab's free faces can set its gap. The melt's height is fixed by an assumed volume for each oxide, which the added thickness mostly repeats.", "note": "This is one small glass. Its step scatters from glass to glass by 0.6 to 1.2 V, depending on the layer, so only the mean of many is a prediction. A state's shares are as the DFT code divides it among the atoms, and another division would give other shares.", "zero_of_the_shifts": "The blank only adds HfO₂ to HfO₂, which should shift nothing, yet its vacuum step lies 0.26 ± 0.05 V from that of the stack with no layer, for an unknown cause. So the zero of these shifts is unsure by about that much, and those from the blank were mostly more negative than the measured ones.", "threshold_shift_of_all_cells_V": {"mean": -0.387, "standard_error": 0.07, "cells": 128, "mean_from_the_stack_with_no_layer": -0.122}, "r2SCAN": {"vacuum_step_hafnia_less_silica_eV": -0.857, "slab_gap_eV": 2.615, "highest_filled_state_shares": {"O": 0.96, "Si": 0.0, "Hf": 0.04, "Pa": 0.0, "La": 0.0}, "lowest_empty_state_shares": {"O": 0.09, "Si": 0.0, "Hf": 0.01, "Pa": 0.9, "La": 0.0}, "threshold_shift_V": -0.692, "largest_force_left_eV_per_angstrom": 0.238, "dopants": {"La": {"effective_coordination_number": 5.07, "oxygen_bond_angstrom": 2.392, "share_of_its_oxygens_on_Si": 0.41, "share_of_its_oxygens_on_Hf": 0.5}, "Pa": {"effective_coordination_number": 4.71, "oxygen_bond_angstrom": 2.142, "share_of_its_oxygens_on_Si": 0.22, "share_of_its_oxygens_on_Hf": 0.61}}, "Si_O_Si_bridges": 42, "oxygens_on_one_Si": 12, "O_O_bonds": 0}, "structure_from_the_learned_potentials": {"cell_angstrom": [10.5, 10.5, 30.0], "elements": "O O Si O O O O O O O Si O O O Si Si O O Si Si O O Si Si O O Si O Si Si O Si Si Si Si Si O Si Si O Si O Si O O O O O Si O O O O O O Si O O O O O O O Si O O Si O O O O O Hf O O Hf O O O O O Hf Hf Hf O Hf O O O O Hf O O O Hf O O Hf Hf O O O O O O O Hf O O O Hf Hf Hf O O O O O O O O Hf O O O Hf Hf Hf O Hf O Hf O O Hf O O O O Hf Hf Hf O O Pa O O O Pa O Pa O O La La O Pa La O O O O O O O O O La", "tags": "010111010010110100001001011111000111000000000101000011110111110111111000211212212211112222212211112211211212211121122121221121121222211211221221111111111111111111111111", "positions_angstrom": [[8.918, 8.432, 8.555], [4.072, 1.084, 12.039], [9.775, 1.052, 7.321], [8.308, 10.21, 10.216], [10.356, 6.967, 12.604], [6.05, 10.446, 11.147], [4.837, 8.443, 8.153], [9.098, 6.646, 16.782], [6.283, 1.078, 8.769], [0.777, 1.049, 6.734], [9.02, 7.893, 12.862], [5.702, 6.305, 5.724], [0.105, 8.476, 10.464], [4.99, 6.804, 10.177], [7.134, 6.383, 6.597], [0.952, 7.687, 11.614], [3.78, 4.45, 5.469], [2.109, 9.531, 5.609], [1.842, 8.138, 6.45], [5.511, 2.351, 8.123], [6.041, 6.187, 12.666], [2.535, 3.349, 7.423], [4.111, 5.93, 6.12], [7.75, 3.845, 10.499], [6.579, 3.515, 7.9], [1.771, 8.805, 12.441], [0.294, 1.659, 10.215], [2.408, 4.391, 9.831], [7.887, 7.095, 15.713], [9.02, 8.746, 10.133], [4.159, 5.885, 7.744], [8.142, 3.76, 7.622], [2.794, 3.078, 8.992], [3.066, 8.602, 13.42], [2.473, 4.99, 11.325], [9.946, 0.46, 12.888], [8.94, 2.442, 7.022], [2.239, 0.499, 6.307], [9.228, 8.556, 6.964], [8.087, 7.658, 6.195], [5.133, 6.892, 8.587], [8.111, 5.044, 6.597], [3.501, 2.99, 6.158], [4.367, 2.756, 9.192], [4.866, 2.257, 6.649], [0.29, 0.556, 11.472], [2.849, 6.98, 5.801], [6.306, 4.614, 10.398], [3.508, 9.333, 8.482], [3.264, 0.193, 7.588], [6.653, 6.576, 8.139], [2.259, 8.384, 8.019], [8.282, 7.933, 11.381], [1.887, 6.494, 11.106], [0.399, 1.185, 14.023], [4.453, 10.173, 11.381], [0.204, 7.961, 6.507], [10.23, 2.952, 10.944], [7.339, 2.219, 10.702], [4.03, 5.012, 11.779], [4.334, 8.987, 12.465], [8.39, 7.179, 14.157], [8.663, 4.085, 9.133], [7.057, 0.707, 10.135], [3.631, 9.782, 10.031], [8.167, 4.267, 11.982], [5.451, 5.687, 11.283], [1.817, 1.903, 9.607], [1.284, 2.766, 17.65], [9.102, 10.183, 6.712], [2.8, 1.732, 5.376], [9.939, 0.973, 8.941], [10.312, 8.058, 24.197], [5.124, 0.033, 20.668], [7.128, 10.491, 18.557], [6.812, 2.81, 24.2], [1.486, 5.432, 21.05], [1.565, 4.103, 24.572], [3.312, 1.335, 22.81], [6.734, 7.187, 18.531], [10.31, 9.309, 22.614], [3.312, 2.808, 24.198], [3.247, 3.227, 17.091], [10.384, 9.382, 20.474], [4.839, 10.118, 17.319], [5.247, 0.945, 18.937], [8.562, 1.664, 24.624], [3.312, 6.586, 22.812], [6.813, 6.585, 22.811], [8.56, 9.353, 24.572], [8.562, 5.472, 23.099], [8.591, 10.48, 20.995], [10.313, 6.587, 22.808], [1.561, 1.662, 24.622], [4.92, 6.412, 18.071], [1.525, 0.067, 20.911], [1.548, 7.809, 16.726], [8.417, 1.35, 19.5], [3.312, 8.059, 24.199], [5.062, 1.662, 24.623], [1.099, 2.72, 20.301], [7.504, 3.278, 14.684], [10.311, 1.336, 22.811], [2.388, 4.793, 15.988], [5.274, 5.292, 20.843], [5.062, 6.912, 24.624], [2.731, 6.858, 20.355], [6.811, 9.308, 22.615], [10.311, 4.06, 22.617], [3.574, 2.046, 18.784], [3.129, 9.251, 16.577], [6.786, 10.399, 16.38], [6.813, 8.057, 24.199], [4.394, 7.686, 19.615], [8.484, 5.501, 20.834], [5.058, 4.103, 24.572], [8.558, 4.105, 24.574], [8.754, 2.961, 20.614], [6.812, 1.336, 22.812], [8.731, 0.525, 16.018], [8.564, 6.912, 24.624], [5.062, 0.222, 23.099], [8.962, 8.101, 19.78], [10.226, 0.43, 18.979], [3.312, 4.059, 22.614], [10.422, 4.168, 20.543], [6.85, 4.137, 20.542], [1.561, 0.223, 23.096], [6.119, 1.941, 17.001], [5.062, 5.473, 23.099], [5.061, 9.353, 24.572], [8.56, 0.224, 23.099], [6.812, 4.058, 22.616], [10.33, 5.275, 18.746], [1.72, 1.195, 19.267], [1.56, 9.353, 24.57], [2.977, 9.696, 14.64], [6.465, 2.338, 19.724], [3.312, 9.307, 22.614], [10.312, 2.809, 24.2], [8.566, 6.427, 18.855], [1.561, 5.473, 23.099], [1.561, 6.912, 24.624], [6.182, 0.498, 14.543], [7.215, 3.684, 16.693], [10.087, 3.54, 15.577], [9.487, 9.423, 13.19], [1.954, 10.5, 17.564], [10.364, 1.684, 16.411], [8.591, 1.376, 12.93], [6.51, 2.018, 13.22], [3.135, 2.011, 15.667], [1.783, 4.131, 12.514], [2.697, 2.005, 13.499], [4.732, 5.654, 14.43], [7.248, 8.52, 16.069], [1.089, 5.939, 17.069], [6.534, 8.7, 20.349], [8.803, 2.499, 17.795], [2.814, 5.82, 18.584], [7.319, 4.714, 18.583], [4.941, 3.172, 13.721], [3.121, 7.117, 13.966], [6.816, 5.869, 15.83], [4.908, 4.492, 17.115], [1.28, 8.023, 19.94], [4.269, 7.458, 16.616], [9.974, 3.851, 13.105]]}, "structure_after_r2SCAN": {"cell_angstrom": [10.5, 10.5, 30.0], "elements": "O O Si O O O O O O O Si O O O Si Si O O Si Si O O Si Si O O Si O Si Si O Si Si Si Si Si O Si Si O Si O Si O O O O O Si O O O O O O Si O O O O O O O Si O O Si O O O O O Hf O O Hf O O O O O Hf Hf Hf O Hf O O O O Hf O O O Hf O O Hf Hf O O O O O O O Hf O O O Hf Hf Hf O O O O O O O O Hf O O O Hf Hf Hf O Hf O Hf O O Hf O O O O Hf Hf Hf O O Pa O O O Pa O Pa O O La La O Pa La O O O O O O O O O La", "tags": "010111010010110100001001011111000111000000000101000011110111110111111000211212212211112222212211112211211212211121122121221121121222211211221221111111111111111111111111", "positions_angstrom": [[8.918, 8.432, 8.555], [4.07, 1.082, 11.979], [9.775, 1.052, 7.321], [8.337, 10.23, 10.227], [10.513, 6.985, 12.425], [6.038, 10.329, 11.059], [4.837, 8.443, 8.153], [9.445, 6.864, 16.55], [6.283, 1.078, 8.769], [0.777, 1.049, 6.734], [9.161, 7.898, 12.735], [5.702, 6.305, 5.724], [0.197, 8.606, 10.4], [4.992, 6.811, 10.17], [7.134, 6.383, 6.597], [1.104, 7.817, 11.498], [3.78, 4.45, 5.469], [2.109, 9.531, 5.609], [1.842, 8.138, 6.45], [5.511, 2.351, 8.123], [6.159, 6.235, 12.562], [2.535, 3.349, 7.423], [4.111, 5.93, 6.12], [7.733, 3.776, 10.472], [6.579, 3.515, 7.9], [1.824, 8.881, 12.47], [0.269, 1.715, 10.205], [2.447, 4.452, 9.76], [8.177, 7.166, 15.556], [9.092, 8.798, 10.099], [4.159, 5.885, 7.744], [8.142, 3.76, 7.622], [2.794, 3.078, 8.992], [3.126, 8.589, 13.43], [2.564, 5.167, 11.194], [10.08, 0.466, 12.878], [8.94, 2.442, 7.022], [2.239, 0.499, 6.307], [9.228, 8.556, 6.964], [8.087, 7.658, 6.195], [5.133, 6.892, 8.587], [8.111, 5.044, 6.597], [3.501, 2.99, 6.158], [4.367, 2.756, 9.192], [4.866, 2.257, 6.649], [0.338, 0.612, 11.433], [2.849, 6.98, 5.801], [6.341, 4.618, 10.331], [3.508, 9.333, 8.482], [3.264, 0.193, 7.588], [6.653, 6.576, 8.139], [2.259, 8.384, 8.019], [8.389, 7.901, 11.293], [2.106, 6.706, 10.92], [0.664, 0.98, 13.98], [4.453, 10.153, 11.371], [0.204, 7.961, 6.507], [10.2, 3.02, 10.925], [7.324, 2.163, 10.708], [4.094, 4.987, 11.727], [4.377, 8.954, 12.451], [8.598, 7.036, 13.971], [8.663, 4.085, 9.133], [7.036, 0.655, 10.126], [3.589, 9.757, 10.036], [8.009, 4.085, 12.039], [5.507, 5.689, 11.234], [1.805, 1.948, 9.628], [1.777, 2.998, 17.391], [9.102, 10.183, 6.712], [2.8, 1.732, 5.376], [9.939, 0.973, 8.941], [10.675, 8.405, 23.953], [5.562, 0.419, 20.501], [7.521, 10.831, 18.306], [7.174, 3.157, 23.956], [1.835, 5.757, 20.818], [1.927, 4.45, 24.327], [3.674, 1.682, 22.566], [7.171, 7.585, 18.292], [10.673, 9.657, 22.37], [3.674, 3.156, 23.954], [3.773, 3.068, 16.693], [10.776, 9.703, 20.246], [5.251, 10.184, 17.238], [5.612, 1.172, 18.706], [8.925, 2.011, 24.38], [3.674, 6.933, 22.568], [7.176, 6.932, 22.567], [8.923, 9.7, 24.328], [8.925, 5.82, 22.855], [8.972, 10.83, 20.722], [10.675, 6.934, 22.564], [1.923, 2.01, 24.378], [5.438, 6.544, 18.05], [1.871, 0.432, 20.706], [1.913, 7.866, 16.78], [8.866, 1.671, 19.181], [3.675, 8.406, 23.955], [5.424, 2.01, 24.379], [1.373, 3.052, 20.019], [7.889, 3.438, 14.721], [10.674, 1.683, 22.567], [3.009, 4.787, 15.8], [5.659, 5.608, 20.469], [5.425, 7.26, 24.38], [3.154, 7.156, 20.198], [7.174, 9.656, 22.371], [10.674, 4.407, 22.373], [3.952, 2.27, 18.609], [3.482, 9.279, 16.594], [7.15, 10.469, 16.192], [7.176, 8.405, 23.954], [4.803, 7.976, 19.408], [8.856, 5.805, 20.6], [5.42, 4.451, 24.328], [8.921, 4.452, 24.33], [9.082, 3.262, 20.352], [7.175, 1.683, 22.568], [9.09, 0.666, 15.985], [8.927, 7.26, 24.38], [5.424, 0.57, 22.855], [9.389, 8.401, 19.563], [10.626, 0.744, 18.684], [3.674, 4.406, 22.37], [10.767, 4.53, 20.317], [7.252, 4.423, 20.292], [1.923, 0.57, 22.852], [5.934, 2.146, 16.677], [5.424, 5.82, 22.855], [5.424, 9.7, 24.328], [8.923, 0.571, 22.855], [7.174, 4.405, 22.372], [10.734, 5.567, 18.505], [2.101, 1.527, 19.068], [1.922, 9.701, 24.326], [3.184, 9.602, 14.697], [6.876, 2.749, 19.141], [3.675, 9.655, 22.37], [10.675, 3.156, 23.956], [8.996, 6.756, 18.584], [1.924, 5.82, 22.855], [1.923, 7.26, 24.38], [6.506, 0.624, 14.436], [7.314, 3.781, 16.736], [10.827, 3.507, 15.081], [9.564, 9.421, 13.114], [2.383, 10.673, 17.482], [10.858, 1.762, 16.125], [8.784, 1.444, 12.983], [6.814, 2.27, 13.266], [3.004, 1.911, 15.357], [1.745, 4.416, 12.364], [2.755, 2.316, 13.213], [4.964, 5.848, 14.449], [7.552, 8.635, 15.722], [1.696, 5.921, 16.915], [6.978, 9.035, 20.128], [9.18, 2.844, 17.442], [3.214, 6.043, 18.46], [7.623, 5.156, 18.395], [5.161, 3.321, 13.9], [3.13, 7.073, 13.918], [7.093, 5.982, 15.811], [5.278, 4.61, 17.062], [1.736, 8.374, 19.865], [4.646, 7.481, 16.532], [10.015, 4.322, 13.0]]}, "run_times": ["melt and quench of 2 cells with the learned potential PET-MAD, 64 runs (168 atoms): 1,933 to 6,230 s each on 4 vCPUs (AMD EPYC, Intel Xeon).", "r²SCAN relaxation, 128 runs (168 atoms): 371 to 2,107 s each on 16 vCPUs (AMD EPYC, Intel Xeon).", "HSE06 single point, 4 runs (168 atoms): 621 to 896 s each on 16 vCPUs (AMD EPYC, Intel Xeon)."]}